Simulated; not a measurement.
{"formula": "Fe3Co", "space_group": "Fm-3m", "property": "magnetic moments under pressure", "method": {"name": "r²SCAN, from cells of slightly less and more volume with the shape and atoms relaxed, at 0 K", "program": "dft", "known_error": "In our tests of r²SCAN on three strongly magnetic metals, the net moment's fall with pressure was within 12% of the measured one in two of them, but three times too small in YFe₂, and in 29 crystals whose d ln m/d ln V was 1 or more, another meta-GGA found no magnetic order in half, and typically differed by a factor of two in the rest."}, "notes": ["The remaining notes are on the crystal's structure and ground state.", "r²SCAN puts the magnetic metals Cr, Fe and Co too low in energy beside many of their compounds, so one that has been made can seem unstable, most of all where that element is among its competing phases.", "r²SCAN can give a metal moments that are too large, or that the real one lacks, and can choose the wrong order."], "caution": "The crystal's structure or ground state is in some doubt; see the notes after the results.", "structure": {"cell": {"a": 5.676}, "sites": [["Fe", "4a", 0, 0, 0], ["Fe", "8c", 0.25, 0.25, 0.25], ["Co", "4b", 0.5, 0.5, 0.5]], "relaxed_in": "r²SCAN", "starting_structure": "an ordered model of a disordered alloy, made by putting other elements into a structure from the Materials Project or the Crystallography Open Database and relaxing it with the learned potential PET-OMat"}, "values": {"log_moment_slope_with_log_volume": 0.45, "hydrostatic_bulk_modulus_GPa": 199}, "ground_state": {"method": "r²SCAN", "program": "dft", "energy_above_hull_meV_per_atom": 17, "magnetic_order": "ferromagnetic"}, "notes_on_the_results": {"notes": ["With 2% less and more volume (steps of 0.02 in ln V), and the shape and atoms relaxed, in the same magnetic order, the pressure changes by +4.17 and −3.78 GPa, which is a bulk modulus of 199 GPa.", "The integral of the spin density's size, which is 2.75 μB per atom, changes by −0.90% when squeezed and by +0.90% when stretched, so d ln m/d ln V is 0.45. The net moment changes by −0.058 and +0.059 μB per formula unit.", "The remaining notes are on the crystal's structure and ground state.", "Another structure of this formula, one from the Materials Project in space group P4/mmm, lies 11 meV per atom below the crystal."]}, "run_times": {"this_property": ["r²SCAN relaxation in a fixed cell, 3 runs (4 atoms, 17×17×17 k-mesh, spin-polarised, 1 step): 5 to 6 s each on 16 vCPUs (AMD EPYC), summing to 17 s."]}}